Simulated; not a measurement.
{"series": "A molecule breaks one of a surface atom's bonds (the proton's relay: none; the surface: β-Si₃N₄(0001) with 6.0 NH₂ and 6.0 NH per nm²; the site: 1; the bond: to NH₂; the atom's end groups: (NH₂); the atom's bonds to the solid: 3)", "what_changes": "the etchant", "about": "These values are gathered from the members' own records, and the series may have further members that aren't given here. A pair of members is compared in the methods that have both. The methods disagree on it if two put it in opposite orders, each by more than any stated margin, and it's otherwise too close to tell if one is within that margin. Signs are counted likewise. A percentage is null where the mean size is within the margin. Agreement between methods doesn't show that they're right.", "quantities": [{"quantity": "the barrier from the lowest earlier minimum on the surface to the saddle, in eV", "methods_and_checks": ["Plane-wave PAW DFT on slabs in the DFT code, with no zero-point terms. A learned potential proposed the structures, r²SCAN+rVV10 converged them, and any other method is a single point on those. Where 17 saddles from the same search were set against experiments, mostly for small molecules on silicon and metals, r²SCAN+rVV10's energy from the gas was off by 0.38 eV on average (70% of their mean size), and too low in 16. Against seven measured activation energies of eliminations from silanes, halodisilanes and germanes in the gas, r²SCAN+rVV10 with zero-point terms was off by 0.18 eV on average (8%), and missed our mark on the changes between like reactions (0.28 eV off, or about 100% of their mean size). On those molecules ωB97M-V (7%) and CCSD(T) (5%) met our marks. The highest step of one atom's removal didn't predict the measured activation energies of eight whole etches of Si and SiO₂, and missed our mark. Three of those, all by halogens or their atoms, had a stage for which no path to a stable product was found, and the other five were off by 0.8 eV on average (about 80%). RPBE has no dispersion term, so can put a state that dispersion binds, as it does a large adsorbed molecule, far too high. The methods' agreement is therefore also counted without it. A value “on a cluster” is a hybrid's on the slab, corrected to the named method on a cluster that is cut from it, and so isn't independent of that hybrid's."], "members": [{"member": "COF₂", "note": "Its own record lists a doubt. Its path starts from an adduct with the surface, whose forming wasn't followed.", "r²SCAN+rVV10": 0.64, "CCSD(T) on a cluster": 0.73, "HSE06-D3(BJ)": 0.67, "rev-vdW-DF2": 0.58, "RPBE": 0.73, "ωB97M-V": 0.71}, {"member": "FNO", "note": "Its own record lists a doubt.", "r²SCAN+rVV10": 0.74, "CCSD(T) on a cluster": 0.61, "HSE06-D3(BJ)": 0.68, "rev-vdW-DF2": 0.81, "RPBE": 1.13, "ωB97M-V on a cluster": 0.62}, {"member": "HBr", "note": "Its own record lists a doubt. Its path starts with one bond already parted, for which no saddle was located. In its adsorbed state a proton is shared or has passed to a base.", "r²SCAN+rVV10": 1.9, "CCSD(T) on a cluster": 1.95, "HSE06-D3(BJ)": 1.99, "rev-vdW-DF2": 1.78, "RPBE": 1.94, "ωB97M-V": 1.87}, {"member": "HCl", "note": "Its own record lists a doubt. Its path starts with one bond already parted, for which no saddle was located. In its adsorbed complex a proton is shared or has passed to a base.", "r²SCAN+rVV10": 1.85, "CCSD(T) on a cluster": 1.82, "HSE06-D3(BJ)": 1.92, "rev-vdW-DF2": 1.77, "RPBE": 1.95, "ωB97M-V": 1.76}, {"member": "HF", "note": "Its own record lists a doubt.", "r²SCAN+rVV10": 0.98, "CCSD(T) on a cluster": 0.96, "HSE06-D3(BJ)": 1.12, "rev-vdW-DF2": 1.05, "RPBE": 1.23, "ωB97M-V": 0.92}, {"member": "HI", "note": "Its own record lists a doubt. Its path starts with one bond already parted, for which no saddle was located. Its saddle is very loose, or another motion's. In its adsorbed state a proton is shared or has passed to a base.", "r²SCAN+rVV10": 1.94, "CCSD(T) on a cluster": 2.02, "HSE06-D3(BJ)": 2.04, "rev-vdW-DF2": 1.79, "RPBE": 1.84, "ωB97M-V": 1.9}, {"member": "H₂O", "note": "Its own record lists a doubt.", "r²SCAN+rVV10": 1.69, "CCSD(T) on a cluster": 1.82, "HSE06-D3(BJ)": 1.7, "rev-vdW-DF2": 1.6, "RPBE": 1.72, "ωB97M-V": 1.77}, {"member": "SF₄", "note": "Its own record lists a doubt.", "r²SCAN+rVV10": 1.36, "CCSD(T) on a cluster": 1.43, "HSE06-D3(BJ)": 1.42, "rev-vdW-DF2": 1.39, "RPBE": 1.81, "ωB97M-V": 1.43}], "agreement": {"margin": 0.03, "all methods but CCSD(T) on a cluster and RPBE and ωB97M-V on a cluster": {"on_each_member's_sign": {"agree": 8, "disagree": 0}, "on_each_pair's_order": {"agree": 23, "disagree": 0, "too_close_to_tell": 5}}, "all methods": {"on_each_member's_sign": {"agree": 8, "disagree": 0}, "on_each_pair's_order": {"agree": 21, "disagree": 4, "too_close_to_tell": 3}}, "HSE06-D3(BJ) against r²SCAN+rVV10": {"on_each_member's_sign": {"agree": 8, "disagree": 0}, "on_each_pair's_order": {"agree": 27, "disagree": 0, "too_close_to_tell": 1}, "mean_difference": 0.055, "mean_absolute_difference_as_percent_of_the_mean_size": 5.0, "mean_absolute_difference_in_changes_between_members_as_percent_of_their_mean_size": 11.4}, "rev-vdW-DF2 against r²SCAN+rVV10": {"on_each_member's_sign": {"agree": 8, "disagree": 0}, "on_each_pair's_order": {"agree": 25, "disagree": 0, "too_close_to_tell": 3}, "mean_difference": -0.0412, "mean_absolute_difference_as_percent_of_the_mean_size": 6.0, "mean_absolute_difference_in_changes_between_members_as_percent_of_their_mean_size": 16.1}, "ωB97M-V against r²SCAN+rVV10": {"on_each_member's_sign": {"agree": 7, "disagree": 0}, "on_each_pair's_order": {"agree": 19, "disagree": 0, "too_close_to_tell": 2}, "mean_difference": 0.0, "mean_absolute_difference_as_percent_of_the_mean_size": 4.2, "mean_absolute_difference_in_changes_between_members_as_percent_of_their_mean_size": 14.1}, "CCSD(T) on a cluster against r²SCAN+rVV10": {"on_each_member's_sign": {"agree": 8, "disagree": 0}, "on_each_pair's_order": {"agree": 26, "disagree": 1, "too_close_to_tell": 1}, "mean_difference": 0.03, "mean_absolute_difference_as_percent_of_the_mean_size": 5.4, "mean_absolute_difference_in_changes_between_members_as_percent_of_their_mean_size": 15.4}, "RPBE against r²SCAN+rVV10": {"on_each_member's_sign": {"agree": 8, "disagree": 0}, "on_each_pair's_order": {"agree": 23, "disagree": 3, "too_close_to_tell": 2}, "mean_difference": 0.156, "mean_absolute_difference_as_percent_of_the_mean_size": 13.1, "mean_absolute_difference_in_changes_between_members_as_percent_of_their_mean_size": 35.3}}}, {"quantity": "the largest rise on the whole way from the reactants to the products, any desorption included, in eV", "methods_and_checks": ["Plane-wave PAW DFT on slabs in the DFT code, with no zero-point terms. A learned potential proposed the structures, r²SCAN+rVV10 converged them, and any other method is a single point on those. Where 17 saddles from the same search were set against experiments, mostly for small molecules on silicon and metals, r²SCAN+rVV10's energy from the gas was off by 0.38 eV on average (70% of their mean size), and too low in 16. Against seven measured activation energies of eliminations from silanes, halodisilanes and germanes in the gas, r²SCAN+rVV10 with zero-point terms was off by 0.18 eV on average (8%), and missed our mark on the changes between like reactions (0.28 eV off, or about 100% of their mean size). On those molecules ωB97M-V (7%) and CCSD(T) (5%) met our marks. The highest step of one atom's removal didn't predict the measured activation energies of eight whole etches of Si and SiO₂, and missed our mark. Three of those, all by halogens or their atoms, had a stage for which no path to a stable product was found, and the other five were off by 0.8 eV on average (about 80%). RPBE has no dispersion term, so can put a state that dispersion binds, as it does a large adsorbed molecule, far too high. The methods' agreement is therefore also counted without it. A value “on a cluster” is a hybrid's on the slab, corrected to the named method on a cluster that is cut from it, and so isn't independent of that hybrid's."], "members": [{"member": "COF₂", "note": "Its own record lists a doubt. Its path starts from an adduct with the surface, whose forming wasn't followed.", "r²SCAN+rVV10": 0.73, "CCSD(T) on a cluster": 0.73, "HSE06-D3(BJ)": 0.71, "rev-vdW-DF2": 0.64, "RPBE": 0.83, "ωB97M-V": 0.71}, {"member": "FNO", "note": "Its own record lists a doubt.", "r²SCAN+rVV10": 0.74, "CCSD(T) on a cluster": 0.61, "HSE06-D3(BJ)": 0.68, "rev-vdW-DF2": 0.81, "RPBE": 1.13, "ωB97M-V on a cluster": 0.62}, {"member": "HBr", "note": "Its own record lists a doubt. Its path starts with one bond already parted, for which no saddle was located. In its adsorbed state a proton is shared or has passed to a base.", "r²SCAN+rVV10": 1.9, "CCSD(T) on a cluster": 1.95, "HSE06-D3(BJ)": 1.99, "rev-vdW-DF2": 1.78, "RPBE": 1.94, "ωB97M-V": 1.87}, {"member": "HCl", "note": "Its own record lists a doubt. Its path starts with one bond already parted, for which no saddle was located. In its adsorbed complex a proton is shared or has passed to a base.", "r²SCAN+rVV10": 1.85, "CCSD(T) on a cluster": 1.82, "HSE06-D3(BJ)": 1.92, "rev-vdW-DF2": 1.77, "RPBE": 1.95, "ωB97M-V": 1.76}, {"member": "HF", "note": "Its own record lists a doubt.", "r²SCAN+rVV10": 0.98, "CCSD(T) on a cluster": 0.96, "HSE06-D3(BJ)": 1.12, "rev-vdW-DF2": 1.05, "RPBE": 1.23, "ωB97M-V": 0.92}, {"member": "HI", "note": "Its own record lists a doubt. Its path starts with one bond already parted, for which no saddle was located. Its saddle is very loose, or another motion's. In its adsorbed state a proton is shared or has passed to a base.", "r²SCAN+rVV10": 1.94, "CCSD(T) on a cluster": 2.02, "HSE06-D3(BJ)": 2.04, "rev-vdW-DF2": 1.79, "RPBE": 1.84, "ωB97M-V": 1.9}, {"member": "H₂O", "note": "Its own record lists a doubt.", "r²SCAN+rVV10": 1.69, "CCSD(T) on a cluster": 1.82, "HSE06-D3(BJ)": 1.7, "rev-vdW-DF2": 1.6, "RPBE": 1.72, "ωB97M-V": 1.77}, {"member": "SF₄", "note": "Its own record lists a doubt.", "r²SCAN+rVV10": 1.36, "CCSD(T) on a cluster": 1.43, "HSE06-D3(BJ)": 1.42, "rev-vdW-DF2": 1.39, "RPBE": 1.81, "ωB97M-V": 1.43}], "agreement": {"margin": 0.03, "all methods but CCSD(T) on a cluster and RPBE and ωB97M-V on a cluster": {"on_each_member's_sign": {"agree": 8, "disagree": 0}, "on_each_pair's_order": {"agree": 23, "disagree": 0, "too_close_to_tell": 5}}, "all methods": {"on_each_member's_sign": {"agree": 8, "disagree": 0}, "on_each_pair's_order": {"agree": 21, "disagree": 4, "too_close_to_tell": 3}}, "HSE06-D3(BJ) against r²SCAN+rVV10": {"on_each_member's_sign": {"agree": 8, "disagree": 0}, "on_each_pair's_order": {"agree": 27, "disagree": 0, "too_close_to_tell": 1}, "mean_difference": 0.0488, "mean_absolute_difference_as_percent_of_the_mean_size": 4.9, "mean_absolute_difference_in_changes_between_members_as_percent_of_their_mean_size": 13.1}, "rev-vdW-DF2 against r²SCAN+rVV10": {"on_each_member's_sign": {"agree": 8, "disagree": 0}, "on_each_pair's_order": {"agree": 24, "disagree": 0, "too_close_to_tell": 4}, "mean_difference": -0.045, "mean_absolute_difference_as_percent_of_the_mean_size": 6.3, "mean_absolute_difference_in_changes_between_members_as_percent_of_their_mean_size": 16.6}, "ωB97M-V against r²SCAN+rVV10": {"on_each_member's_sign": {"agree": 7, "disagree": 0}, "on_each_pair's_order": {"agree": 19, "disagree": 0, "too_close_to_tell": 2}, "mean_difference": -0.0129, "mean_absolute_difference_as_percent_of_the_mean_size": 3.7, "mean_absolute_difference_in_changes_between_members_as_percent_of_their_mean_size": 13.3}, "CCSD(T) on a cluster against r²SCAN+rVV10": {"on_each_member's_sign": {"agree": 8, "disagree": 0}, "on_each_pair's_order": {"agree": 26, "disagree": 0, "too_close_to_tell": 2}, "mean_difference": 0.0188, "mean_absolute_difference_as_percent_of_the_mean_size": 4.6, "mean_absolute_difference_in_changes_between_members_as_percent_of_their_mean_size": 15.6}, "RPBE against r²SCAN+rVV10": {"on_each_member's_sign": {"agree": 8, "disagree": 0}, "on_each_pair's_order": {"agree": 22, "disagree": 3, "too_close_to_tell": 3}, "mean_difference": 0.157, "mean_absolute_difference_as_percent_of_the_mean_size": 13.0, "mean_absolute_difference_in_changes_between_members_as_percent_of_their_mean_size": 36.5}}}, {"quantity": "the saddle's energy from the gas, in eV", "methods_and_checks": ["Plane-wave PAW DFT on slabs in the DFT code, with no zero-point terms. A learned potential proposed the structures, r²SCAN+rVV10 converged them, and any other method is a single point on those. Where 17 saddles from the same search were set against experiments, mostly for small molecules on silicon and metals, r²SCAN+rVV10's energy from the gas was off by 0.38 eV on average (70% of their mean size), and too low in 16. Against seven measured activation energies of eliminations from silanes, halodisilanes and germanes in the gas, r²SCAN+rVV10 with zero-point terms was off by 0.18 eV on average (8%), and missed our mark on the changes between like reactions (0.28 eV off, or about 100% of their mean size). On those molecules ωB97M-V (7%) and CCSD(T) (5%) met our marks. The highest step of one atom's removal didn't predict the measured activation energies of eight whole etches of Si and SiO₂, and missed our mark. Three of those, all by halogens or their atoms, had a stage for which no path to a stable product was found, and the other five were off by 0.8 eV on average (about 80%). RPBE has no dispersion term, so can put a state that dispersion binds, as it does a large adsorbed molecule, far too high. The methods' agreement is therefore also counted without it. A value “on a cluster” is a hybrid's on the slab, corrected to the named method on a cluster that is cut from it, and so isn't independent of that hybrid's."], "members": [{"member": "COF₂", "note": "Its own record lists a doubt. Its path starts from an adduct with the surface, whose forming wasn't followed.", "r²SCAN+rVV10": 0.01, "CCSD(T) on a cluster": 0.27, "HSE06-D3(BJ)": 0.15, "rev-vdW-DF2": 0.03, "RPBE": 0.83, "ωB97M-V": 0.18}, {"member": "FNO", "note": "Its own record lists a doubt.", "r²SCAN+rVV10": 0.31, "CCSD(T) on a cluster": 0.5, "HSE06-D3(BJ)": 0.5, "rev-vdW-DF2": 0.4, "RPBE": 1.1, "ωB97M-V on a cluster": 0.51}, {"member": "HBr", "note": "Its own record lists a doubt. Its path starts with one bond already parted, for which no saddle was located. In its adsorbed state a proton is shared or has passed to a base.", "r²SCAN+rVV10": 0.71, "CCSD(T) on a cluster": 0.94, "HSE06-D3(BJ)": 0.73, "rev-vdW-DF2": 0.71, "RPBE": 1.21, "ωB97M-V": 0.79}, {"member": "HCl", "note": "Its own record lists a doubt. Its path starts with one bond already parted, for which no saddle was located. In its adsorbed complex a proton is shared or has passed to a base.", "r²SCAN+rVV10": 0.77, "CCSD(T) on a cluster": 0.9, "HSE06-D3(BJ)": 0.84, "rev-vdW-DF2": 0.82, "RPBE": 1.36, "ωB97M-V": 0.8}, {"member": "HF", "note": "Its own record lists a doubt.", "r²SCAN+rVV10": 0.19, "CCSD(T) on a cluster": 0.33, "HSE06-D3(BJ)": 0.4, "rev-vdW-DF2": 0.32, "RPBE": 0.74, "ωB97M-V": 0.24}, {"member": "HI", "note": "Its own record lists a doubt. Its path starts with one bond already parted, for which no saddle was located. Its saddle is very loose, or another motion's. In its adsorbed state a proton is shared or has passed to a base.", "r²SCAN+rVV10": 0.67, "CCSD(T) on a cluster": 0.95, "HSE06-D3(BJ)": 0.65, "rev-vdW-DF2": 0.67, "RPBE": 1.06, "ωB97M-V": 0.74}, {"member": "H₂O", "note": "Its own record lists a doubt.", "r²SCAN+rVV10": 1.12, "CCSD(T) on a cluster": 1.32, "HSE06-D3(BJ)": 1.2, "rev-vdW-DF2": 1.12, "RPBE": 1.64, "ωB97M-V": 1.26}, {"member": "SF₄", "note": "Its own record lists a doubt.", "r²SCAN+rVV10": 0.69, "CCSD(T) on a cluster": 1.04, "HSE06-D3(BJ)": 0.88, "rev-vdW-DF2": 0.76, "RPBE": 1.73, "ωB97M-V": 0.97}], "agreement": {"margin": 0.03, "all methods but CCSD(T) on a cluster and RPBE and ωB97M-V on a cluster": {"on_each_member's_sign": {"agree": 7, "disagree": 0, "too_close_to_tell": 1}, "on_each_pair's_order": {"agree": 24, "disagree": 1, "too_close_to_tell": 3}}, "all methods": {"on_each_member's_sign": {"agree": 7, "disagree": 0, "too_close_to_tell": 1}, "on_each_pair's_order": {"agree": 19, "disagree": 6, "too_close_to_tell": 3}}, "HSE06-D3(BJ) against r²SCAN+rVV10": {"on_each_member's_sign": {"agree": 7, "disagree": 0, "too_close_to_tell": 1}, "on_each_pair's_order": {"agree": 25, "disagree": 1, "too_close_to_tell": 2}, "mean_difference": 0.11, "mean_absolute_difference_as_percent_of_the_mean_size": 20.6, "mean_absolute_difference_in_changes_between_members_as_percent_of_their_mean_size": 24.2}, "rev-vdW-DF2 against r²SCAN+rVV10": {"on_each_member's_sign": {"agree": 7, "disagree": 0, "too_close_to_tell": 1}, "on_each_pair's_order": {"agree": 26, "disagree": 0, "too_close_to_tell": 2}, "mean_difference": 0.045, "mean_absolute_difference_as_percent_of_the_mean_size": 8.1, "mean_absolute_difference_in_changes_between_members_as_percent_of_their_mean_size": 13.5}, "ωB97M-V against r²SCAN+rVV10": {"on_each_member's_sign": {"agree": 6, "disagree": 0, "too_close_to_tell": 1}, "on_each_pair's_order": {"agree": 17, "disagree": 1, "too_close_to_tell": 3}, "mean_difference": 0.117, "mean_absolute_difference_as_percent_of_the_mean_size": 19.7, "mean_absolute_difference_in_changes_between_members_as_percent_of_their_mean_size": 23.4}, "CCSD(T) on a cluster against r²SCAN+rVV10": {"on_each_member's_sign": {"agree": 7, "disagree": 0, "too_close_to_tell": 1}, "on_each_pair's_order": {"agree": 22, "disagree": 3, "too_close_to_tell": 3}, "mean_difference": 0.223, "mean_absolute_difference_as_percent_of_the_mean_size": 39.8, "mean_absolute_difference_in_changes_between_members_as_percent_of_their_mean_size": 20.9}, "RPBE against r²SCAN+rVV10": {"on_each_member's_sign": {"agree": 7, "disagree": 0, "too_close_to_tell": 1}, "on_each_pair's_order": {"agree": 22, "disagree": 4, "too_close_to_tell": 2}, "mean_difference": 0.65, "mean_absolute_difference_as_percent_of_the_mean_size": 116.3, "mean_absolute_difference_in_changes_between_members_as_percent_of_their_mean_size": 58.9}}}, {"quantity": "the adsorption energy, in eV", "methods_and_checks": ["Plane-wave PAW DFT on slabs in the DFT code, with no zero-point terms. A learned potential proposed the structures, r²SCAN+rVV10 converged them, and any other method is a single point on those. Where 17 saddles from the same search were set against experiments, mostly for small molecules on silicon and metals, r²SCAN+rVV10's energy from the gas was off by 0.38 eV on average (70% of their mean size), and too low in 16. Against seven measured activation energies of eliminations from silanes, halodisilanes and germanes in the gas, r²SCAN+rVV10 with zero-point terms was off by 0.18 eV on average (8%), and missed our mark on the changes between like reactions (0.28 eV off, or about 100% of their mean size). On those molecules ωB97M-V (7%) and CCSD(T) (5%) met our marks. The highest step of one atom's removal didn't predict the measured activation energies of eight whole etches of Si and SiO₂, and missed our mark. Three of those, all by halogens or their atoms, had a stage for which no path to a stable product was found, and the other five were off by 0.8 eV on average (about 80%). RPBE has no dispersion term, so can put a state that dispersion binds, as it does a large adsorbed molecule, far too high. The methods' agreement is therefore also counted without it. A value “on a cluster” is a hybrid's on the slab, corrected to the named method on a cluster that is cut from it, and so isn't independent of that hybrid's."], "members": [{"member": "COF₂", "note": "Its own record lists a doubt. Its path starts from an adduct with the surface, whose forming wasn't followed. The gas can also bind as an adduct, at -0.63 eV in r²SCAN+rVV10.", "r²SCAN+rVV10": -0.31}, {"member": "FNO", "note": "Its own record lists a doubt.", "r²SCAN+rVV10": -0.43, "CCSD(T) on a cluster": -0.11, "HSE06-D3(BJ)": -0.18, "rev-vdW-DF2": -0.41, "RPBE": -0.03, "ωB97M-V on a cluster": -0.11}, {"member": "HBr", "note": "Its own record lists a doubt. Its path starts with one bond already parted, for which no saddle was located. In its adsorbed state a proton is shared or has passed to a base.", "r²SCAN+rVV10": -1.19, "CCSD(T) on a cluster": -1.01, "HSE06-D3(BJ)": -1.26, "rev-vdW-DF2": -1.07, "RPBE": -0.73, "ωB97M-V": -1.07}, {"member": "HCl", "note": "Its own record lists a doubt. Its path starts with one bond already parted, for which no saddle was located. In its adsorbed complex a proton is shared or has passed to a base.", "r²SCAN+rVV10": -1.07, "CCSD(T) on a cluster": -0.92, "HSE06-D3(BJ)": -1.08, "rev-vdW-DF2": -0.95, "RPBE": -0.48, "ωB97M-V": -0.97}, {"member": "HF", "note": "Its own record lists a doubt.", "r²SCAN+rVV10": -0.8, "CCSD(T) on a cluster": -0.63, "HSE06-D3(BJ)": -0.72, "rev-vdW-DF2": -0.73, "RPBE": -0.5, "ωB97M-V": -0.67}, {"member": "HI", "note": "Its own record lists a doubt. Its path starts with one bond already parted, for which no saddle was located. In its adsorbed state a proton is shared or has passed to a base.", "r²SCAN+rVV10": -1.26, "CCSD(T) on a cluster": -1.07, "HSE06-D3(BJ)": -1.38, "rev-vdW-DF2": -1.12, "RPBE": -0.78, "ωB97M-V": -1.16}, {"member": "H₂O", "note": "Its own record lists a doubt.", "r²SCAN+rVV10": -0.57, "CCSD(T) on a cluster": -0.5, "HSE06-D3(BJ)": -0.5, "rev-vdW-DF2": -0.47, "RPBE": -0.09, "ωB97M-V": -0.5}, {"member": "SF₄", "note": "Its own record lists a doubt.", "r²SCAN+rVV10": -0.67, "CCSD(T) on a cluster": -0.39, "HSE06-D3(BJ)": -0.54, "rev-vdW-DF2": -0.63, "RPBE": -0.08, "ωB97M-V": -0.46}], "agreement": {"margin": 0.03, "all methods but CCSD(T) on a cluster and RPBE and ωB97M-V on a cluster": {"on_each_member's_sign": {"agree": 7, "disagree": 0}, "on_each_pair's_order": {"agree": 20, "disagree": 1}}, "all methods": {"on_each_member's_sign": {"agree": 6, "disagree": 0, "too_close_to_tell": 1}, "on_each_pair's_order": {"agree": 19, "disagree": 1, "too_close_to_tell": 1}}, "HSE06-D3(BJ) against r²SCAN+rVV10": {"on_each_member's_sign": {"agree": 7, "disagree": 0}, "on_each_pair's_order": {"agree": 21, "disagree": 0}, "mean_difference": 0.0471, "mean_absolute_difference_as_percent_of_the_mean_size": 12.2, "mean_absolute_difference_in_changes_between_members_as_percent_of_their_mean_size": 38.7}, "rev-vdW-DF2 against r²SCAN+rVV10": {"on_each_member's_sign": {"agree": 7, "disagree": 0}, "on_each_pair's_order": {"agree": 21, "disagree": 0}, "mean_difference": 0.0871, "mean_absolute_difference_as_percent_of_the_mean_size": 10.2, "mean_absolute_difference_in_changes_between_members_as_percent_of_their_mean_size": 13.8}, "ωB97M-V against r²SCAN+rVV10": {"on_each_member's_sign": {"agree": 6, "disagree": 0}, "on_each_pair's_order": {"agree": 14, "disagree": 1}, "mean_difference": 0.122, "mean_absolute_difference_as_percent_of_the_mean_size": 13.1, "mean_absolute_difference_in_changes_between_members_as_percent_of_their_mean_size": 15.3}, "CCSD(T) on a cluster against r²SCAN+rVV10": {"on_each_member's_sign": {"agree": 7, "disagree": 0}, "on_each_pair's_order": {"agree": 20, "disagree": 1}, "mean_difference": 0.194, "mean_absolute_difference_as_percent_of_the_mean_size": 22.7, "mean_absolute_difference_in_changes_between_members_as_percent_of_their_mean_size": 24.9}, "RPBE against r²SCAN+rVV10": {"on_each_member's_sign": {"agree": 6, "disagree": 0, "too_close_to_tell": 1}, "on_each_pair's_order": {"agree": 19, "disagree": 0, "too_close_to_tell": 2}, "mean_difference": 0.471, "mean_absolute_difference_as_percent_of_the_mean_size": 55.1, "mean_absolute_difference_in_changes_between_members_as_percent_of_their_mean_size": 30.8}}}, {"quantity": "the reaction energy, in eV", "methods_and_checks": ["Plane-wave PAW DFT on slabs in the DFT code, with no zero-point terms. A learned potential proposed the structures, r²SCAN+rVV10 converged them, and any other method is a single point on those. Where 17 saddles from the same search were set against experiments, mostly for small molecules on silicon and metals, r²SCAN+rVV10's energy from the gas was off by 0.38 eV on average (70% of their mean size), and too low in 16. Against seven measured activation energies of eliminations from silanes, halodisilanes and germanes in the gas, r²SCAN+rVV10 with zero-point terms was off by 0.18 eV on average (8%), and missed our mark on the changes between like reactions (0.28 eV off, or about 100% of their mean size). On those molecules ωB97M-V (7%) and CCSD(T) (5%) met our marks. The highest step of one atom's removal didn't predict the measured activation energies of eight whole etches of Si and SiO₂, and missed our mark. Three of those, all by halogens or their atoms, had a stage for which no path to a stable product was found, and the other five were off by 0.8 eV on average (about 80%). RPBE has no dispersion term, so can put a state that dispersion binds, as it does a large adsorbed molecule, far too high. The methods' agreement is therefore also counted without it. A value “on a cluster” is a hybrid's on the slab, corrected to the named method on a cluster that is cut from it, and so isn't independent of that hybrid's."], "members": [{"member": "COF₂", "note": "Its own record lists a doubt. Its path starts from an adduct with the surface, whose forming wasn't followed.", "r²SCAN+rVV10": -1.66, "CCSD(T) on a cluster": -1.61, "HSE06-D3(BJ)": -1.56, "rev-vdW-DF2": -1.61, "RPBE": -1.73, "ωB97M-V": -1.6}, {"member": "FNO", "note": "Its own record lists a doubt.", "r²SCAN+rVV10": -1.59, "CCSD(T) on a cluster": -1.57, "HSE06-D3(BJ)": -1.65, "rev-vdW-DF2": -1.48, "RPBE": -1.55, "ωB97M-V on a cluster": -1.6}, {"member": "HBr", "note": "Its own record lists a doubt. In its adsorbed state a proton is shared or has passed to a base.", "r²SCAN+rVV10": -0.42, "CCSD(T) on a cluster": -0.4, "HSE06-D3(BJ)": -0.5, "rev-vdW-DF2": -0.39, "RPBE": -0.41, "ωB97M-V": -0.43}, {"member": "HCl", "note": "Its own record lists a doubt. In its adsorbed complex a proton is shared or has passed to a base.", "r²SCAN+rVV10": -0.46, "CCSD(T) on a cluster": -0.42, "HSE06-D3(BJ)": -0.48, "rev-vdW-DF2": -0.43, "RPBE": -0.49, "ωB97M-V": -0.46}, {"member": "HF", "note": "Its own record lists a doubt.", "r²SCAN+rVV10": -1.04, "CCSD(T) on a cluster": -0.99, "HSE06-D3(BJ)": -0.89, "rev-vdW-DF2": -0.94, "RPBE": -1.14, "ωB97M-V": -0.99}, {"member": "HI", "note": "Its own record lists a doubt. In its adsorbed state a proton is shared or has passed to a base.", "r²SCAN+rVV10": -0.32, "CCSD(T) on a cluster": -0.3, "HSE06-D3(BJ)": -0.48, "rev-vdW-DF2": -0.29, "RPBE": -0.26, "ωB97M-V": -0.33}, {"member": "H₂O", "note": "Its own record lists a doubt.", "r²SCAN+rVV10": -0.74, "CCSD(T) on a cluster": -0.69, "HSE06-D3(BJ)": -0.67, "rev-vdW-DF2": -0.7, "RPBE": -0.75, "ωB97M-V": -0.68}, {"member": "SF₄", "note": "Its own record lists a doubt.", "r²SCAN+rVV10": -1.48, "CCSD(T) on a cluster": -1.5, "HSE06-D3(BJ)": -1.41, "rev-vdW-DF2": -1.43, "RPBE": -1.56, "ωB97M-V": -1.44}], "agreement": {"margin": 0.03, "all methods but CCSD(T) on a cluster and RPBE and ωB97M-V on a cluster": {"on_each_member's_sign": {"agree": 8, "disagree": 0}, "on_each_pair's_order": {"agree": 24, "disagree": 1, "too_close_to_tell": 3}}, "all methods": {"on_each_member's_sign": {"agree": 8, "disagree": 0}, "on_each_pair's_order": {"agree": 23, "disagree": 1, "too_close_to_tell": 4}}, "HSE06-D3(BJ) against r²SCAN+rVV10": {"on_each_member's_sign": {"agree": 8, "disagree": 0}, "on_each_pair's_order": {"agree": 24, "disagree": 1, "too_close_to_tell": 3}, "mean_difference": 0.00875, "mean_absolute_difference_as_percent_of_the_mean_size": 9.2, "mean_absolute_difference_in_changes_between_members_as_percent_of_their_mean_size": 19.1}, "rev-vdW-DF2 against r²SCAN+rVV10": {"on_each_member's_sign": {"agree": 8, "disagree": 0}, "on_each_pair's_order": {"agree": 28, "disagree": 0}, "mean_difference": 0.055, "mean_absolute_difference_as_percent_of_the_mean_size": 5.7, "mean_absolute_difference_in_changes_between_members_as_percent_of_their_mean_size": 5.3}, "ωB97M-V against r²SCAN+rVV10": {"on_each_member's_sign": {"agree": 7, "disagree": 0}, "on_each_pair's_order": {"agree": 20, "disagree": 0, "too_close_to_tell": 1}, "mean_difference": 0.0271, "mean_absolute_difference_as_percent_of_the_mean_size": 3.8, "mean_absolute_difference_in_changes_between_members_as_percent_of_their_mean_size": 6.0}, "CCSD(T) on a cluster against r²SCAN+rVV10": {"on_each_member's_sign": {"agree": 8, "disagree": 0}, "on_each_pair's_order": {"agree": 27, "disagree": 0, "too_close_to_tell": 1}, "mean_difference": 0.0287, "mean_absolute_difference_as_percent_of_the_mean_size": 3.5, "mean_absolute_difference_in_changes_between_members_as_percent_of_their_mean_size": 4.0}, "RPBE against r²SCAN+rVV10": {"on_each_member's_sign": {"agree": 8, "disagree": 0}, "on_each_pair's_order": {"agree": 27, "disagree": 0, "too_close_to_tell": 1}, "mean_difference": -0.0225, "mean_absolute_difference_as_percent_of_the_mean_size": 5.2, "mean_absolute_difference_in_changes_between_members_as_percent_of_their_mean_size": 10.7}}}]}